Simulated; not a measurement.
{"formula": "La3BeCrS7", "space_group": "P6_3", "property": "dielectric response", "method": {"name": "r²SCAN finite displacements for the vibrations and the Born charges, by forces and Berry phases, and HSE06 perturbation theory for the electronic permittivity, at 0 K, in its magnetic order", "program": "dft", "known_error": "In our tests of this method on magnetic insulators in which HSE06 gave a value, most of them with a U, the electronic permittivity was typically 5% from the measured one (12 crystals, whose mean errors reached 10%), and the static one typically 7% (15, many measured at room temperature, whose mean errors reached 21%)."}, "notes": ["Perturbation theory here doesn't take r²SCAN with spin, so the electronic permittivity is HSE06's, on the same structure.", "The indices and the reflectance, at normal incidence, hold well below the gap and above the vibrations, and the polarisability is by Clausius and Mossotti's relation. A single permittivity is a mean over directions, and the single index and the reflectance follow from the mean electronic permittivity. The principal indices are listed lowest first, and the birefringence is their spread.", "Tensors have x along a and y in the plane of a and b, and a Born tensor is that of the atom at its site's listed position, with a row for each direction of the field. An element's sites are numbered in the structure's order.", "The listed frequencies are harmonic, at Γ and transverse, with each degenerate set given once. Stability away from Γ wasn't calculated.", "The static permittivity is for a cell that keeps its shape, so it leaves out any part from a piezoelectric strain.", "The remaining notes are on the crystal's structure and ground state.", "r²SCAN can choose the wrong magnetic order, or give one to a crystal that really has none."], "caution": "The crystal's structure or ground state is in some doubt; see the notes after the results.", "values": {"static_permittivity": 16.2, "electronic_permittivity": 6.34, "ionic_permittivity": 9.86, "refractive_index": 2.52, "principal_refractive_indices": [2.498, 2.498, 2.559], "birefringence": 0.06, "reflectance_below_the_gap": 0.186, "electronic_polarisability_Å3_per_formula_unit": 41.0, "static_permittivity_tensor": [[15.5, 0, 0], [0, 15.5, 0], [0, 0, 17.6]], "electronic_permittivity_tensor": [[6.24, 0, 0], [0, 6.24, 0], [0, 0, 6.55]], "born_charges_e": [{"site": "La", "mean": 4.26, "tensor": [[3.77, -0.21, 0.35], [-0.13, 5.28, 0.61], [0.44, 0.31, 3.74]]}, {"site": "Be", "mean": 1.74, "tensor": [[1.56, 0.06, 0], [-0.06, 1.56, 0], [0, 0, 2.1]]}, {"site": "Cr", "mean": 2.2, "tensor": [[1.44, -0.01, 0], [0.01, 1.44, 0], [0, 0, 3.72]]}, {"site": "S1", "mean": -2.43, "tensor": [[-2.36, 0.02, 0], [-0.02, -2.36, 0], [0, 0, -2.57]]}, {"site": "S2", "mean": -2.22, "tensor": [[-1.86, 0.06, 0.04], [-0.04, -2.12, -0.34], [-0.08, -0.19, -2.68]]}, {"site": "S3", "mean": -2.55, "tensor": [[-2.86, 0.27, 0.52], [0.33, -2.64, -0.15], [0.48, -0.2, -2.14]]}], "infrared_active_frequencies_cm-1": [58, 68, 77, 100, 126, 162, 164, 170, 186, 203, 208, 218, 232, 244, 253, 281, 293, 312, 319, 336, 468, 520], "permittivity_that_each_adds": [0.23, 0.19, 1.2, 0.31, 1.28, 0.56, 2.93, 0.15, 0.32, 0.03, 0.27, 0.09, 0.08, 0.27, 0.7, 0.64, 0.04, 0.01, 0.04, 0.05, 0.3, 0.16], "other_optical_frequencies_cm-1": [69, 76, 83, 89, 119, 143, 173, 182, 187, 197, 203, 214, 221, 224, 232, 251, 264, 279, 285, 303, 311, 327, 487, 528], "highest_polar_longitudinal_frequency_cm-1": 543}, "structure": {"cell": {"a": 10.161, "c": 6.004}, "sites": [["La", "6c", 0.1422, 0.3907, 0], ["Be", "2b", "1/3", "2/3", 0.4135], ["Cr", "2a", 0, 0, 0.3019], ["S", "2b", "1/3", "2/3", 0.7632], ["S", "6c", 0.0794, 0.2153, 0.5557], ["S", "6c", 0.1117, 0.5914, 0.2857]], "relaxed_in": "r²SCAN", "starting_structure": "a calculated one from the Materials Project"}, "ground_state": {"method": "r²SCAN", "program": "dft", "energy_above_hull_meV_per_atom": 25, "magnetic_order": "antiferromagnetic"}, "notes_on_the_results": {"notes": ["Of the 9.86 that the ions add to the mean permittivity, 2.93 comes from the vibration at 164 cm⁻¹ (kinetic energy 68% S and 25% La), 1.28 from that at 126 cm⁻¹ (44% S, 29% La and 27% Cr) and 1.20 from that at 77 cm⁻¹ (44% S, 29% La and 27% Cr). The lowest vibration that adds 0.1 or more is at 58 cm⁻¹ (74% La and 20% S), and adds 0.23. The polar vibrations' mean frequency, weighted by what each adds and taken over inverse squares, is 127 cm⁻¹.", "The lowest optical vibration's kinetic energy is 74% La and 20% S, and the highest one's 90% Be and 10% S.", "For comparison, the crystal was relaxed again and calculated wholly in PBEsol, with a U of 2.8 eV on Cr. Its volume there is 4.3% smaller. Its gap on the k-mesh is then 1.04 eV. That gives a mean electronic permittivity of 8.29 and a static one of 17.6, with the lowest vibration at 56 cm⁻¹. That relaxation, and any run in PBEsol with phonons or Berry phases, count in this record's times, but not in its values.", "The remaining notes are on the crystal's structure and ground state.", "Without a U, the gap in r²SCAN of a compound with moments on an open d shell can be several times too narrow."]}, "run_times": {"this_property": ["r²SCAN finite-difference Γ-point phonons with their ground state (24 atoms, 45 k-points, spin-polarised): 39 min on 16 vCPUs (Intel Xeon).", "r²SCAN single point with Berry-phase polarisation, 25 runs (24 atoms, 45 k-points, spin-polarised): 15 to 91 s each on 16 vCPUs, summing to 18 min.", "HSE06 single point (24 atoms, 12 k-points, spin-polarised): 60 s on 16 vCPUs (AMD EPYC).", "HSE06 DFPT permittivity and Born charges with their ground state (24 atoms, 12 k-points, further k-points of its own for the field's response, spin-polarised): 8.3 min on 32 vCPUs (Intel Xeon).", "PBEsol+U single point (24 atoms, 36 k-points, spin-polarised): 41 s on 4 vCPUs (AMD EPYC).", "PBEsol+U single point (24 atoms, 112 k-points, spin-polarised): 22 s on 16 vCPUs (AMD EPYC).", "PBEsol+U relaxation (24 atoms, 36 k-points, spin-polarised, 7 steps): 50 s on 16 vCPUs (Intel Xeon).", "PBEsol+U single point with band energies, 2 runs (24 atoms, 112 k-points, spin-polarised): 41 s (bands at 13 k-points) and 60 s (bands at 60 k-points) on 16 vCPUs.", "PBEsol+U DFPT Γ-point phonons, permittivity and Born charges with their ground state (24 atoms, 96 k-points, further k-points of its own for the field's response, spin-polarised): 12 min on 16 vCPUs (Intel Xeon).", "Together these used 24 vCPU-hours."]}}